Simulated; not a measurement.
{"molecule": "Mo(allyl)2", "what": "The cross section and rate for the ionisation of bis(allyl)molybdenum by electrons, with its polarisability, in the gas", "formula": "C6H10Mo", "ligands": {"allyl": "allyl"}, "about": "Each species is calculated as one molecule in vacuum, in its lowest form found. Molecules are chosen to fill series, and some have never been made.", "series": ["The ions of M(allyl)2, in the gas", "The ions of MoX2, in the gas", "The ions of MoCp₂₋ₙ(allyl)ₙ, in the gas", "The ions of Mo(allyl)ₙ, in the gas"], "method": {"structure": "The lowest form found of the neutral, a triplet, from starts that the learned potential OrbMol-v2 proposed. It was relaxed in ωB97X-D3(BJ), in PySCF.", "cross_section": "The binary-encounter-Bethe (BEB) model of Kim and Rudd (Phys. Rev. A 50, 3954), a formula with no fitted constant, on the binding and kinetic energies of Hartree–Fock orbitals from PySCF 2.15.1. Those are in def2-TZVP. The level with the largest share (100%) of the orbital that ωB97X-D3(BJ)'s ion lacks is moved to ωB97M-V's vertical ionisation energy, as is any that lies above that, and the others keep Hartree–Fock's energies, which are often too deep. The rates depend strongly on those levels, so they're rougher than the peak. It's the total over all the ions that a collision gives, but leaves out excitation followed by autoionisation. Orbitals of like energies are listed together. Atoms beyond Ne have that basis uncontracted, and SBKJC core potentials, after Huo and Kim (Chem. Phys. Lett. 319, 576). Ionisation from those cores is left out.", "on_G₀W₀'s_levels": "The same sum, on ωB97X-D3(BJ)'s orbitals in that basis, with their binding energies from PySCF's G₀W₀ (density-fitted, by analytic continuation), and with no level moved. Each estimates a band of the photoelectron spectrum, without spin–orbit coupling, though beyond about 20 eV a real band often breaks up into satellites. Levels that DFT puts deeper than 40 eV only keep DFT's energies, and are marked so. A level's make-up is Löwdin's, in the free atoms' orbitals. Each spin has levels of its own, which only roughly stand for the ion's multiplets.", "dipole_and_polarisability": "ωB97M-V without its VV10 term, in PySCF, with all electrons in x2c-TZVPPall and diffuse functions. The polarisability is the electronic part alone, from the dipole in small static fields."}, "checks_against_measurements": ["On 1 measured peak cross section of a transition metal's compound, BEB on Hartree–Fock's levels is off by 0.30 Å² (2.0%), but that is too few to judge. BEB on G₀W₀'s levels is off by 9.7%.", "The rates, and the cross sections away from the peak, aren't checked.", "On 23 measured first photoelectron bands of transition metals' compounds (mostly closed shells), G₀W₀ is off by a mean of 0.25 eV (2.6%) and at most 0.7 eV, which passes the limit of 5% that was set beforehand. Their deeper levels aren't checked.", "On 16 measured polarisabilities (of hydrides, halides, three metallocenes and OsO4), ωB97M-V is off by a mean of 0.31 Å³ (3.6%), which passes the limit of 6% that was set beforehand, as do its trends. It had no case like this one, so this counts as unchecked."], "doubts": ["Some of these results are doubtful; see the notes after them."], "vertical_ionisation_energy_eV": {"ωB97M-V": 6.7, "PBE0-D3(BJ)": 6.73, "r²SCAN-D4": 6.78, "B2GP-PLYP-D3(BJ)": 6.89, "CCSD(T)": 6.84}, "Hartree–Fock_orbitals_[binding_eV,kinetic_eV,electrons]": [[6.9, 39.7, 1, "moved to the ionisation energy"], [8.3, 42.1, 1], [8.8, 42.5, 1], [9.0, 48.2, 1], [9.1, 33.7, 2], [9.3, 31.7, 1], [9.7, 43.9, 1], [11.0, 32.6, 2], [12.4, 28.9, 2], [14.1, 31.0, 6], [14.6, 28.5, 2], [15.7, 30.6, 4], [17.5, 27.0, 4], [20.3, 32.5, 2], [20.7, 31.7, 2], [24.6, 37.4, 4], [28.7, 40.9, 2], [29.3, 38.5, 2], [46.2, 51.0, 1], [47.3, 50.1, 1], [48.4, 48.7, 1], [51.2, 49.3, 3], [79.0, 32.9, 1], [82.0, 32.5, 1], [305.4, 435.9, 12]], "BEB_cross_section_Å²": {"8 eV": 0.194, "10 eV": 1.0, "12 eV": 2.42, "15 eV": 4.79, "20 eV": 9.19, "30 eV": 15.4, "50 eV": 20.2, "70 eV": 21.1, "100 eV": 20.3, "200 eV": 15.9, "500 eV": 9.28, "1000 eV": 5.61}, "its_peak": {"eV": 70, "Å²": 21.1}, "BEB_rate_coefficient_for_Maxwellian_electrons_m³_per_s": {"kT = 2 eV": {"value": 1.3e-15, "with_the_methods'_highest_and_lowest_ionisation_energies": [1.2e-15, 1.3e-15]}, "kT = 3 eV": {"value": 7.5e-15, "with_the_methods'_highest_and_lowest_ionisation_energies": [7.3e-15, 7.5e-15]}, "kT = 5 eV": {"value": 3.8e-14, "with_the_methods'_highest_and_lowest_ionisation_energies": [3.7e-14, 3.8e-14]}, "kT = 10 eV": {"value": 1.6e-13, "with_the_methods'_highest_and_lowest_ionisation_energies": [1.6e-13, 1.6e-13]}}, "on_G₀W₀'s_levels": {"G₀W₀_levels_[binding_eV,kinetic_eV,electrons,make-up]": [[6.6, 40.9, 1, "64% Mo 4d, 27% C 2p"], [7.0, 43.5, 1, "74% Mo 4d"], [7.0, 50.5, 1, "89% Mo 4d"], [7.3, 45.0, 1, "76% Mo 4d"], [8.7, 35.3, 2, "69% C 2p, 27% Mo 4d"], [8.9, 36.6, 2, "64% C 2p, 33% Mo 4d"], [10.2, 32.6, 2, "86% C 2p"], [11.5, 29.7, 2, "74% C 2p"], [13.0, 31.9, 6, "63% C 2p, 33% H 1s"], [13.3, 29.1, 2, "64% C 2p, 25% H 1s"], [14.3, 30.8, 4, "69% C 2p, 24% H 1s"], [15.9, 27.5, 4, "63% C 2p, 27% H 1s"], [18.3, 32.7, 4, "35% C 2p, 32% H 1s"], [21.3, 38.3, 4, "48% C 2s, 24% H 1s"], [24.5, 40.8, 3, "66% C 2s"], [24.9, 39.2, 1, "62% C 2s"], [42.9, 50.3, 2, "98% Mo 4p", "DFT's"], [44.2, 49.0, 2, "96% Mo 4p", "DFT's"], [44.9, 49.8, 2, "98% Mo 4p", "DFT's"], [71.1, 33.0, 2, "95% Mo 4s", "DFT's"], [279.5, 435.5, 12, "99% C 1s", "DFT's"]], "BEB_cross_section_Å²": {"8 eV": 0.519, "10 eV": 1.92, "12 eV": 3.72, "15 eV": 6.85, "20 eV": 12.1, "30 eV": 19.1, "50 eV": 24.1, "70 eV": 24.7, "100 eV": 23.6, "200 eV": 18.2, "500 eV": 10.5, "1000 eV": 6.33}, "its_peak": {"eV": 66, "Å²": 24.7}, "BEB_rate_coefficient_for_Maxwellian_electrons_m³_per_s": {"kT = 2 eV": 2.2e-15, "kT = 3 eV": 1.1e-14, "kT = 5 eV": 5.2e-14, "kT = 10 eV": 2.1e-13}, "agreement": "Its first level, at 6.62 eV, is 1% below ωB97M-V's vertical ionisation energy. Its peak is 18% above that on Hartree–Fock's levels, and its rate at kT = 3 eV is 51% above theirs."}, "in_ωB97M-V": {"dipole_moment_D": 0.74, "mean_polarisability_Å³": 18.0}, "atoms_in_ωB97X-D3(BJ)_Å": "Mo 0.000 0.000 0.000; C 2.018 0.839 0.342; C 1.223 0.968 1.521; C 0.670 -0.200 2.111; H 2.743 0.017 0.264; H 2.323 1.754 -0.180; H 0.824 1.952 1.798; H 1.273 -1.114 2.180; H -0.061 -0.084 2.917; C -1.876 -0.189 -1.157; C -1.333 -1.481 -0.883; C -1.116 -1.866 0.467; H -2.696 0.197 -0.535; H -1.911 0.148 -2.200; H -0.842 -2.042 -1.689; H -1.864 -1.620 1.231; H -0.558 -2.787 0.666", "notes_on_the_results": {"doubts": ["The quintet of Mo(allyl)2 lies too close to its triplet to be sure of its spin."]}, "run_times": ["ωB97X-D3(BJ) relaxations of a neutral species, with its vibrations, and its single points in four functionals and with spin–orbit coupling, and its ions at that structure, its Hartree–Fock orbitals and its dipole in small fields, in PySCF (17 atoms): 2,290 s on 8 vCPUs (Intel Xeon).", "ωB97X-D3(BJ) single points of a neutral and its cation, with the neutral's Hartree–Fock orbitals and G0W0 levels, in PySCF (17 atoms): 170 s on 8 vCPUs (Intel Xeon)."]}